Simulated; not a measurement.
{"formula": "ScCu2Zn10", "space_group": "Fmmm", "property": "Bader charges", "method": {"name": "r²SCAN, with Bader's analysis of the density", "program": "our DFT code", "known_error": "In our tests on over 100 crystals, our DFT code's and VASP's mean charges of an element differed by 0.01 e in the median, and by about 0.3 e at most, in perchlorates, where our DFT code's match a calculation with all the electrons."}, "notes": ["Sites are numbered by element in the order of the structure's list, and are given only where an element's atoms differ by 0.05 e or more.", "A Bader charge is not an oxidation state: in a salt it's usually smaller, and in an alloy it also counts how the atoms share the space.", "Our own script averages the atoms' charges, and gives any maximum of the density on a bond between two like atoms of a non-metal or metalloid to those atoms.", "Electrons between the atoms, as in an electride, count as an atom's unless the density has a maximum there."], "structure": {"cell": {"a": 4.96, "b": 12.2, "c": 12.231}, "sites": [["Sc", "4a", 0, 0, 0], ["Cu", "8e", 0.25, 0.25, 0], ["Zn", "8d", 0.25, 0, 0.25], ["Zn", "16m", 0, 0.1088, 0.3949], ["Zn", "16m", 0, 0.1775, 0.1702]], "relaxed_in": "r²SCAN", "starting_structure": "a calculated one from the Alexandria database"}, "values": {"mean_charges_e": {"Sc": 1.55, "Cu": -0.29, "Zn": -0.1}, "charges_of_unlike_sites_e": {"Zn1": -0.17, "Zn2": -0.13, "Zn3": -0.02}, "mean_basin_volumes_Å3": {"Sc": 12.3, "Cu": 13.2, "Zn": 14.6}}, "ground_state": {"method": "r²SCAN", "program": "our DFT code", "energy_above_hull_meV_per_atom": 8, "magnetic_order": "none"}, "run_times": {"this_property": ["Our DFT code, r²SCAN single point with Bader charges (13 atoms, 500 k-points): 31 s on 16 vCPUs (AMD EPYC)."]}}